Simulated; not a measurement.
{"material": "amorphous Nb₀.₉Mg₀.₁O₁.₄₃N₀.₆₁ on GaN", "family": "amorphous insulators on GaN and silicon carbide", "design": {"channel": "GaN", "host": "Nb", "guest": "Mg", "share": 0.1, "nitrogen": 0.3}, "what": "one cell of amorphous Nb₀.₉Mg₀.₁O₁.₄₃N₀.₆₁", "formula": "Mg3Nb31N21O49", "method": "Quenched from the melt with the learned potential PET-MAD, which also gave the vibrations, and relaxed with its cell in r²SCAN (our DFT code). The gap with vibrations is from one snapshot, so its difference from the gap at rest is noisy. A gap is at Γ. It passes over one filled level for every 20 anions, and up to as many empty ones that are spread over fewer than ten atoms. The optical permittivity is from r²SCAN in VASP.", "check_against_measurements": {"summary": "Barriers for holes were compared with 18 photoemission values from three groups, mostly of simple oxides on GaN. A change of insulator within one group's values was 0.63 eV off, against 1.03 eV for predicting no change, but among the metal oxides alone it was hardly better than predicting no change. Barriers for electrons failed the same check (1.6 eV off, no better than no change), and oxynitrides, the interface's own dipole and the other properties are unchecked.", "properties": {"barrier for holes": {"bar": "missed, with an error in a change of 0.63 eV, where 0.5 was allowed and predicting no change gives 1.03", "least_change_taken_as_resolved": "0.65 eV"}}, "failed": {"barrier for electrons": "an error in a change of 1.63 eV, against a bar of 0.50 and 1.60 for predicting no change"}}, "known_limit": "Against 12 measured cases on GaN and SiC, ten of this method's conduction edges were within about 0.8 eV, as often high as low. MgO's was about 3 eV too low, and that of an oxide of Al and Ti 1.5 eV too high. So a change in the barrier for electrons between insulators was no better than predicting none.", "caveats": ["By our own rule, a cell is partly crystallised if its cations' strongest Bragg peak is over half a perfect crystal's. Glassy ones have 0.15 to 0.4 of it, and some lie between.", "The hybrid's gaps of these glasses can miss those of real films by about 2 eV either way. Silica's is 9.9 eV against a measured 8.9 (Afanas'ev and Stesmans, 2000), and MgO's barriers on GaN are 2.3 eV for holes and 0.1 for electrons, against a measured 1.2 and 2.8 (Supardan and colleagues, 2019)."], "quench_ps": 13.8, "partly_crystallised": false, "gap_ev": {"r2scan": 2.358, "hse06": 3.163, "dielectric_dependent_pbe0": 3.34, "dielectric_dependent_pbe0_with_vibrations": 3.244}, "cations": {"Mg": {"anions_around": 4.667, "median_bond_angstrom": 2.075}, "Nb": {"anions_around": 5.677, "median_bond_angstrom": 2.014}}, "largest_force_left_ev_angstrom": 0.049, "structure_from_learned_potential": {"lattice_angstrom": [[11.633, 0.0, 0.0], [0.0, 11.633, 0.0], [0.0, 0.0, 11.633]], "sites_fractional": [["N", 0.3166, 0.3111, 0.6188], ["O", 0.2449, 0.1655, 0.385], ["Nb", 0.209, 0.5541, 0.8749], ["O", 0.6967, 0.1273, 0.3892], ["Mg", 0.6771, 0.3929, 0.713], ["O", 0.4929, 0.1681, 0.2721], ["O", 0.5691, 0.7434, 0.2123], ["N", 0.8252, 0.5892, 0.9344], ["Nb", 0.376, 0.1488, 0.1386], ["O", 0.1349, 0.9014, 0.1607], ["O", 0.5266, 0.4704, 0.6932], ["O", 0.7691, 0.5837, 0.1489], ["Nb", 0.9966, 0.8638, 0.2377], ["O", 0.1604, 0.0795, 0.5725], ["O", 0.3645, 0.0016, 0.2228], ["Nb", 0.2111, 0.841, 0.0309], ["Nb", 0.6597, 0.7003, 0.0959], ["N", 0.8507, 0.3691, 0.0675], ["Nb", 0.0528, 0.5686, 0.3635], ["O", 0.3338, 0.61, 0.7823], ["Nb", 0.6937, 0.4484, 0.0422], ["O", 0.4202, 0.3698, 0.3986], ["Mg", 0.1961, 0.4072, 0.1452], ["Nb", 0.0263, 0.669, 0.611], ["O", 0.3849, 0.6856, 0.3715], ["Nb", 0.9384, 0.5438, 0.825], ["O", 0.6535, 0.6807, 0.4521], ["O", 0.8966, 0.9557, 0.1462], ["O", 0.34, 0.9189, 0.9736], ["O", 0.1458, 0.7627, 0.9014], ["N", 0.0398, 0.966, 0.3625], ["O", 0.1376, 0.7828, 0.5796], ["O", 0.1054, 0.547, 0.5175], ["Nb", 0.1834, 0.2771, 0.7268], ["O", 0.4758, 0.7759, 0.6052], ["N", 0.6964, 0.8507, 0.0274], ["Nb", 0.9331, 0.5989, 0.0661], ["Nb", 0.6576, 0.1979, 0.2462], ["O", 0.9541, 0.4158, 0.3951], ["N", 0.6934, 0.3577, 0.9008], ["O", 0.7979, 0.2879, 0.2681], ["Nb", 0.5775, 0.2062, 0.8982], ["Nb", 0.3732, 0.4804, 0.6828], ["N", 0.5335, 0.9091, 0.3955], ["Nb", 0.5082, 0.7589, 0.4623], ["O", 0.4737, 0.349, 0.9435], ["N", 0.0563, 0.309, 0.6315], ["Nb", 0.7843, 0.9821, 0.025], ["N", 0.9293, 0.6646, 0.4724], ["O", 0.2215, 0.1332, 0.0915], ["N", 0.5195, 0.0559, 0.7981], ["N", 0.2399, 0.4105, 0.8001], ["Nb", 0.3477, 0.5168, 0.3662], ["Nb", 0.4299, 0.4463, 0.0621], ["O", 0.9815, 0.7466, 0.0762], ["O", 0.0669, 0.3003, 0.1152], ["N", 0.7095, 0.0619, 0.6344], ["O", 0.0981, 0.5768, 0.7409], ["O", 0.3119, 0.9329, 0.7305], ["Nb", 0.008, 0.855, 0.8376], ["N", 0.0466, 0.5408, 0.9561], ["O", 0.3492, 0.5391, 0.5375], ["N", 0.9473, 0.7279, 0.7544], ["Nb", 0.8432, 0.2751, 0.9347], ["Nb", 0.9307, 0.3867, 0.5639], ["N", 0.8113, 0.8968, 0.4857], ["O", 0.902, 0.5234, 0.6499], ["O", 0.8466, 0.7744, 0.2702], ["O", 0.6981, 0.0862, 0.1514], ["O", 0.5828, 0.2543, 0.7279], ["Nb", 0.7947, 0.055, 0.4992], ["N", 0.4591, 0.1231, 0.5118], ["Nb", 0.4142, 0.0075, 0.38], ["Mg", 0.4119, 0.6977, 0.2029], ["O", 0.7886, 0.3305, 0.5973], ["Nb", 0.3536, 0.2462, 0.4766], ["N", 0.2008, 0.4912, 0.311], ["Nb", 0.208, 0.9299, 0.6115], ["O", 0.9218, 0.1436, 0.0214], ["O", 0.019, 0.2117, 0.3077], ["O", 0.9882, 0.5046, 0.2064], ["Nb", 0.0755, 0.1079, 0.4195], ["O", 0.0688, 0.9389, 0.721], ["O", 0.0704, 0.7126, 0.2966], ["Nb", 0.3705, 0.0337, 0.8594], ["O", 0.3032, 0.9271, 0.4721], ["O", 0.9067, 0.3768, 0.8219], ["O", 0.6148, 0.343, 0.1413], ["N", 0.4541, 0.1285, 0.9994], ["O", 0.085, 0.2263, 0.8706], ["O", 0.2791, 0.1493, 0.8058], ["N", 0.2876, 0.5051, 0.0179], ["Nb", 0.0833, 0.1408, 0.0016], ["O", 0.9373, 0.1359, 0.51], ["N", 0.5689, 0.571, 0.0321], ["Nb", 0.8008, 0.7521, 0.4218], ["O", 0.8793, 0.935, 0.897], ["O", 0.3509, 0.317, 0.1478], ["N", 0.7175, 0.1351, 0.9345], ["Nb", 0.5629, 0.1144, 0.6492], ["O", 0.1029, 0.9869, 0.9531], ["O", 0.2886, 0.7303, 0.1039], ["Nb", 0.946, 0.3368, 0.2258], ["O", 0.4284, 0.5268, 0.2224]]}, "structure_after_r2scan": {"lattice_angstrom": [[11.386, -0.188, -0.251], [-0.188, 11.026, -0.089], [-0.251, -0.089, 11.674]], "sites_fractional": [["N", 0.3176, 0.3355, 0.5879], ["O", 0.2624, 0.1683, 0.3816], ["Nb", 0.208, 0.5563, 0.8515], ["O", 0.6724, 0.1883, 0.3888], ["Mg", 0.6919, 0.362, 0.7093], ["O", 0.4745, 0.1696, 0.3027], ["O", 0.5946, 0.7557, 0.2506], ["N", 0.831, 0.5763, 0.9303], ["Nb", 0.3777, 0.1463, 0.1511], ["O", 0.131, 0.9058, 0.1853], ["O", 0.5387, 0.4587, 0.7062], ["O", 0.8028, 0.5651, 0.1508], ["Nb", 0.9974, 0.8564, 0.2628], ["O", 0.1658, 0.1037, 0.576], ["O", 0.3755, 0.972, 0.2326], ["Nb", 0.1828, 0.8182, 0.0512], ["Nb", 0.6907, 0.7027, 0.1369], ["N", 0.8754, 0.3647, 0.0477], ["Nb", 0.074, 0.5325, 0.3436], ["O", 0.3441, 0.6233, 0.7769], ["Nb", 0.7068, 0.4518, 0.0323], ["O", 0.4705, 0.4075, 0.4205], ["Mg", 0.2053, 0.4197, 0.1356], ["Nb", 0.9606, 0.6791, 0.5918], ["O", 0.3902, 0.7214, 0.3736], ["Nb", 0.9309, 0.5307, 0.8048], ["O", 0.6189, 0.7091, 0.5033], ["O", 0.9054, 0.95, 0.165], ["O", 0.3237, 0.8899, 0.9789], ["O", 0.1336, 0.7504, 0.8967], ["N", 0.0618, 0.952, 0.4029], ["O", 0.1144, 0.7685, 0.5667], ["O", 0.0344, 0.5397, 0.4993], ["Nb", 0.1972, 0.2685, 0.6933], ["O", 0.5043, 0.8791, 0.6538], ["N", 0.705, 0.8333, 0.0386], ["Nb", 0.9522, 0.5703, 0.0499], ["Nb", 0.6423, 0.1875, 0.2242], ["O", 0.9699, 0.3804, 0.3612], ["N", 0.6914, 0.3435, 0.9007], ["O", 0.8166, 0.24, 0.2329], ["Nb", 0.5734, 0.2016, 0.9139], ["Nb", 0.3886, 0.4895, 0.6797], ["N", 0.5434, 0.9092, 0.4172], ["Nb", 0.4793, 0.7738, 0.5281], ["O", 0.4735, 0.3422, 0.9509], ["N", 0.0568, 0.327, 0.6321], ["Nb", 0.7933, 0.9778, 0.0392], ["N", 0.8526, 0.7477, 0.4978], ["O", 0.2699, 0.1145, 0.0197], ["N", 0.4691, 0.0602, 0.8345], ["N", 0.2562, 0.4047, 0.7853], ["Nb", 0.386, 0.5473, 0.3652], ["Nb", 0.4364, 0.4594, 0.0635], ["O", 0.0156, 0.7297, 0.0862], ["O", 0.1144, 0.2779, 0.0775], ["N", 0.703, 0.053, 0.624], ["O", 0.089, 0.5713, 0.7314], ["O", 0.2708, 0.9228, 0.7292], ["Nb", 0.9995, 0.8537, 0.8296], ["N", 0.0513, 0.5106, 0.9358], ["O", 0.3974, 0.6044, 0.5511], ["N", 0.9214, 0.7178, 0.7531], ["Nb", 0.8481, 0.2518, 0.9229], ["Nb", 0.9357, 0.3743, 0.5348], ["N", 0.7956, 0.97, 0.4113], ["O", 0.8743, 0.5169, 0.6271], ["O", 0.8207, 0.7671, 0.2657], ["O", 0.6943, 0.0445, 0.1768], ["O", 0.5854, 0.218, 0.7409], ["Nb", 0.7764, 0.1182, 0.4939], ["N", 0.4629, 0.1298, 0.5322], ["Nb", 0.4189, 0.0046, 0.394], ["Mg", 0.4229, 0.7922, 0.2217], ["O", 0.7876, 0.3024, 0.5709], ["Nb", 0.3872, 0.2624, 0.4596], ["N", 0.2312, 0.4845, 0.3335], ["Nb", 0.1754, 0.924, 0.5935], ["O", 0.9385, 0.1411, 0.0474], ["O", 0.0537, 0.1704, 0.2645], ["O", 0.039, 0.4689, 0.1822], ["Nb", 0.0882, 0.1163, 0.4146], ["O", 0.0388, 0.9421, 0.704], ["O", 0.0514, 0.6944, 0.312], ["Nb", 0.3181, 0.0124, 0.8692], ["O", 0.3143, 0.9137, 0.4945], ["O", 0.862, 0.3699, 0.7895], ["O", 0.6369, 0.3445, 0.144], ["N", 0.5119, 0.1446, 0.0777], ["O", 0.0019, 0.2109, 0.8537], ["O", 0.2097, 0.1464, 0.8184], ["N", 0.2973, 0.5173, 0.0069], ["Nb", 0.0955, 0.1466, 0.9712], ["O", 0.9454, 0.1763, 0.4794], ["N", 0.5884, 0.5753, 0.0474], ["Nb", 0.7298, 0.8154, 0.3963], ["O", 0.8777, 0.9286, 0.9051], ["O", 0.3548, 0.3227, 0.1534], ["N", 0.7217, 0.1211, 0.9517], ["Nb", 0.5493, 0.0606, 0.6648], ["O", 0.1006, 0.9699, 0.9563], ["O", 0.2809, 0.7292, 0.1349], ["Nb", 0.9588, 0.2889, 0.1879], ["O", 0.4427, 0.5439, 0.2219]]}, "run_times": ["r²SCAN and HSE06 on the channel's crystal in our DFT code (4 atoms): 11 s on 16 vCPUs (Intel Xeon).", "melt, quench and vibrations of the glass with PET-MAD, 6 runs (104 atoms): 1,866 to 2,511 s each on 4 vCPUs (AMD EPYC).", "r²SCAN relaxation of the glass in our DFT code, 6 runs (104 atoms): 157 to 691 s each on 16 vCPUs (AMD EPYC, Intel Xeon).", "levels of the glass in our DFT code, once with HSE06 and twice with dielectric-dependent PBE0, 6 runs (104 atoms): 271 to 419 s each on 16 vCPUs (AMD EPYC, Intel Xeon).", "melt and quench of the insulator on the channel with PET-MAD, 10 runs (288 atoms): 889 to 1,727 s each on 16 vCPUs (AMD EPYC, Intel Xeon).", "r²SCAN relaxation of the stack in our DFT code, 10 runs (378 atoms): 453 to 1,367 s each on 16 vCPUs (AMD EPYC, Intel Xeon)."]}